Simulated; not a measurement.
{"material": "amorphous Nb₅₇Ti₃₇Ta₆ oxide", "nominal_atomic_percent": {"Nb": 17.19, "O": 69.83, "Ta": 1.81, "Ti": 11.16}, "how_its_cells_were_made": "The learned potential PET-MAD-S 1.6 cooled 6 melts of about 100 atoms (starting temperature 3300 to 3800 K) at 73 to 84 K/ps, with its pressure corrected to DFT's, to 45% of their starting temperature, and then to 300 K in a few ps. VASP, in r²SCAN+rVV10 without spin, then relaxed each glass's atoms and volume at 0 K. Springs kept the hot anions from pairing. So fast a quench leaves more disorder than a real glass has, and the composition may really crystallise or unmix.", "cell": "Number 2 of 5. One cell's values scatter about the glass's.", "atoms_in_the_cell": {"Nb": 16, "O": 67, "Ta": 2, "Ti": 11}, "structure": {"method": "A learned potential's quench, last relaxed in r²SCAN+rVV10 by our DFT code.", "cubic_cell_side_angstrom": 10.692, "positions_angstrom": {"Nb": [[8.61, 1.47, 0.16], [1.34, 9.8, 2.05], [6.53, 2.76, 3.05], [5.69, 5.43, 10.19], [3.38, 2.03, 1.58], [4.34, 7.71, 2.21], [7.57, 6.28, 2.61], [4.24, 10.66, 4.49], [9.99, 6.22, 5.44], [6.17, 2.21, 8.38], [1.62, 8.97, 5.83], [4.86, 6.12, 7.33], [2.88, 0.75, 7.62], [10.06, 5.04, 0.18], [2.52, 5.46, 10.55], [2.34, 5.63, 4.47]], "O": [[2.87, 3.53, 0.55], [9.83, 0.23, 0.79], [1.18, 0.91, 8.49], [8.16, 9.86, 4.39], [1.07, 5.57, 1.01], [6.75, 1.39, 10.0], [7.48, 10.41, 0.86], [2.51, 8.31, 2.12], [4.3, 0.74, 0.67], [6.89, 5.84, 0.86], [3.4, 6.06, 3.09], [9.82, 9.62, 7.66], [10.59, 8.29, 5.04], [1.1, 0.43, 6.0], [5.05, 3.06, 2.0], [3.92, 5.43, 8.95], [3.58, 5.37, 6.09], [0.54, 5.91, 3.96], [4.7, 7.91, 7.27], [3.34, 9.94, 6.22], [7.22, 4.59, 3.56], [6.08, 0.98, 3.86], [3.96, 1.49, 5.94], [3.1, 9.99, 8.74], [2.5, 2.99, 7.28], [3.69, 1.44, 3.43], [6.67, 0.72, 7.22], [7.58, 3.2, 7.33], [5.98, 3.7, 9.8], [6.36, 6.24, 8.7], [2.48, 7.52, 5.15], [8.18, 8.17, 2.14], [5.7, 9.8, 9.13], [2.57, 3.7, 4.48], [1.11, 4.67, 9.33], [10.49, 8.67, 1.99], [4.38, 1.62, 8.5], [5.35, 3.5, 4.72], [8.87, 4.64, 5.59], [1.77, 10.01, 0.29], [7.51, 8.55, 7.47], [4.19, 6.06, 0.71], [6.36, 5.95, 6.06], [9.21, 5.52, 1.75], [2.25, 7.32, 10.0], [10.44, 8.69, 9.9], [9.61, 6.84, 7.14], [10.69, 2.59, 4.43], [9.11, 1.13, 9.05], [10.52, 10.55, 3.53], [1.41, 8.45, 7.56], [9.41, 6.19, 9.64], [5.28, 3.81, 7.14], [9.08, 0.97, 6.11], [7.97, 8.38, 10.06], [9.48, 3.24, 0.0], [5.88, 6.93, 3.08], [5.83, 9.94, 5.56], [1.63, 1.2, 2.18], [4.61, 9.22, 3.35], [7.69, 2.46, 4.85], [5.12, 8.65, 0.79], [10.39, 2.84, 7.29], [2.26, 10.1, 3.96], [0.88, 5.25, 6.33], [7.8, 2.29, 1.84], [8.65, 6.96, 4.22]], "Ta": [[9.12, 8.06, 8.56], [6.81, 4.16, 5.82]], "Ti": [[5.77, 10.28, 0.12], [9.44, 2.74, 5.68], [0.97, 1.04, 4.15], [1.68, 8.92, 9.46], [10.2, 0.69, 7.67], [9.35, 8.78, 3.66], [8.97, 9.14, 0.69], [5.98, 9.37, 7.39], [3.79, 3.32, 5.81], [7.3, 0.49, 5.31], [1.06, 3.99, 7.63]]}}, "density": {"method": "The volume that VASP's r²SCAN+rVV10 gave after the learned potential's quench.", "known_error": "It was 4% from the measured density (root mean square) in 45 oxide glasses and dense films.", "g_per_cm3": 4.68}, "thermal_conductivity": {"method": "Calculated by the harmonic theory of Allen and Feldman, in r²SCAN+rVV10 without spin, by our plane-wave PAW DFT code. That relaxed the cell's atoms again at its volume, to 0.003 eV/Å, and found its force constants by perturbation theory, at 500 eV and Γ. They were interpolated to 4×4×4 wavevectors, with the long-ranged forces of the Born charges. A mode's diffusivity sums its couplings to the others by the heat flux, and we gave that sum's delta function a Gaussian's standard deviation of 1.2 meV, which is four spacings of the lower half of the modes. The modes have Bose–Einstein statistics, and the structure is frozen at every temperature. Anharmonicity, the long free paths of sound waves, any electrons' heat and a film's interfaces are left out.", "known_error": "It usually reads low, and it failed its check on films. For about 55 bulk oxide glasses at room temperature, it gave a median 0.8 of the measured value, and 0.65 to 1.1 for eight in ten. About a quarter of those were measured as diffusivities, which we multiplied by our own heat capacities. For 19 oxide and nitride films the median was 0.8 too, but that range was 0.5 to 1.6, and it predicted the changes between one laboratory's films no better than assuming none. In–Zn and In–Ga–Zn oxides read 0.45 to 0.75, and no oxide of Hf or Zr could be checked. Other temperatures are nearly unchecked, and the cold values can be much lower still, as Si₃N₄'s was at 100 K.", "at_300_k_w_per_m_k": 0.944, "along_x_y_and_z_at_300_k_w_per_m_k": [0.941, 0.982, 0.908], "by_temperature_w_per_m_k": {"100 K": 0.449, "150 K": 0.639, "200 K": 0.775, "250 K": 0.873, "300 K": 0.944, "400 K": 1.03, "500 K": 1.09, "600 K": 1.12}}, "dielectric_response": {"method": "Perturbation theory in r²SCAN+rVV10 by our DFT code, on a shifted 2×2×2 mesh, with the ions' part from the harmonic modes at Γ. One soft mode can dominate that part in a cell.", "known_error": "These weren't themselves checked against measurements. In 356 oxide cells both constants were a median 2% above those of a method in VASP, whose static constant erred by about 25% against measured oxides. That one was 1.6 to 1.8 times too high for five of nine films with much La or Zr, and only 0.4 to 0.6 of the four highest measured constants, those of Nb₂O₅, SrTa₂O₆, LaLuO₃ and a bismuth borate.", "electronic_dielectric_constant": 5.2, "static_dielectric_constant": 32.7, "mean_born_charges_e": {"Nb": 6.75, "O": -2.66, "Ta": 6.39, "Ti": 5.22}}, "notes_on_the_results": {"remarks": ["One melt gave no relaxation. The relaxation stalled."]}, "run_times": ["r²SCAN+rVV10 relaxation, perturbation theory with a field and Allen–Feldman sums in our DFT code (96 atoms): 504 s on 16 vCPUs (AMD EPYC)."]}